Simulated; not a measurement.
{"formula": "Ra2EuBiO6", "space_group": "R-3", "property": "orbital make-up of the electronic states", "method": {"name": "r²SCAN, with Löwdin's projections of the states", "program": "our DFT code", "known_error": "In our tests on 61 crystals, our DFT code and VASP agreed within 0.05 eV on a centre and 1 point on a share nine times in ten, but another choice of orbitals often changes a share by 10 to 60% of itself, and typically moves a centre by 0.1 eV, or by 0.3 for an early metal's d and 0.7 for a metal's p."}, "notes": ["Our DFT code projects the states on free atoms' orbitals, made orthogonal by Löwdin's method, and our own script averages over energy, so counts and shares are approximate.", "The values leave out spin–orbit coupling.", "The remaining notes are on the crystal's structure and ground state.", "Nearly all the compounds of Ra from which the hull is built are copies of like elements' compounds, so a missing competing phase is likelier than usual.", "r²SCAN puts Eu's filled 4f levels too high, which narrows the gap of a compound of divalent Eu or closes it, and its volume can be 5% too small. It also binds trivalent Eu too weakly, by about 0.6 eV for each Eu atom beyond its usual error, in our test against measurement.", "Beside the open 4f shell of trivalent Ce, Eu or Yb, the gap in r²SCAN usually opens at the 4f levels, and was 4 to 8 times too narrow in our tests on five oxides.", "r²SCAN can choose the wrong magnetic order, or give one to a crystal that really has none."], "caution": "The crystal's structure or ground state is in some doubt; see the notes after the results.", "structure": {"cell": {"a": 6.193, "c": 15.182}, "sites": [["Ra", "6c", 0, 0, 0.25], ["Eu", "3a", 0, 0, 0], ["Bi", "3b", 0, 0, 0.5], ["O", "18f", 0.0129, 0.4926, 0.2468]], "relaxed_in": "r²SCAN", "starting_structure": "a guess, made by putting other elements into another crystal's structure, with its cell estimated from like compounds, by learned potentials and a fit to DFT's volumes"}, "values": {"filled_shells": null, "shares_of_the_band_edges_percent": null}, "ground_state": {"method": "r²SCAN", "program": "our DFT code", "energy_above_hull_meV_per_atom": 0, "magnetic_order": "antiferromagnetic", "kind_of_order_is_decided_in_this_method": false}, "notes_on_the_results": {"notes": ["A run for this analysis departs from the ground state's: the gap between the same k-points is 0.69 eV in place of 0.42. So one of the two isn't converged, or they are in different states. For that reason its figures, which follow, don't count as the crystal's values. Filled states per atom, of the shells that this analysis covers, with their centre, and in brackets their mean energies around the 10% and the 90% mark: Eu 5d, 1.4 electrons at −2.90 eV (−7.78 to −1.74); Eu 4f, 6.2 electrons at −0.95 eV (−1.99 to −0.21); Bi 6s, 1.0 electrons at −8.74 eV (−9.41 to −8.56); Bi 6p, 1.1 electrons at −4.11 eV (−4.79 to −3.38); O 2p, 5.1 electrons at −1.99 eV (−4.37 to −0.93). Energies are from the valence-band top, and states are counted down to −12 eV, or −17 for Bi 6s. A shell may have gaps between its marks, and a little weight in a distant band can pull either one far out. The d shell of Eu is wide enough to take in part of its neighbours' states, so its count can be too high.", "A run for this analysis departs from the ground state's: the gap between the same k-points is 0.69 eV in place of 0.42. So one of the two isn't converged, or they are in different states. For that reason its figures, which follow, don't count as the crystal's values. States within 0.3 eV of the valence-band top: 70% Eu 4f and 27% O 2p. The highest filled state itself is 58% Eu 4f and 39% O 2p. States within 0.3 eV of the conduction-band bottom: 82% Eu 4f and 15% O 2p. The lowest empty state itself is 83% Eu 4f and 14% O 2p. The analysis covers only Ra 6d, Eu 5d, Eu 4f, Bi 6s, Bi 6p and O 2p, so any other shell, such as the s of Ra and Eu, counts among the other orbitals, however large its part.", "The remaining notes are on the crystal's structure and ground state.", "One compound that might be among its lowest competing phases, Ra₃Eu₄O₉ (structure by analogy, space group R3, with 16 atoms in its primitive cell), went uncalculated, so the energy above the hull may be too low.", "Its Eu has a moment of about 6 μB, which marks it as trivalent, or nearly so. The real trivalent ion has no moment in its ground state, since its orbital moment, which is left out here, cancels its spin. r²SCAN also puts its one empty majority-spin 4f level at or just above the Fermi level, which closes any real gap or makes it far too narrow.", "The magnetic order is undecided, since the lowest states are too close to rank with confidence.", "The gap depends on the order: in r²SCAN and on the same k-points, another state, with a net moment of 6.0 μB per formula unit, has a gap that is 0.14 eV narrower.", "A distortion to a lower symmetry shifts atoms by up to 0.08 Å, which is averaged out in the structure that is given."]}, "run_times": {"this_property": ["Our DFT code, r²SCAN single point with density of states, 4 runs (20 atoms, 726-point k-mesh for the density of states, spin-polarised): from 6.0 min (108 k-points) to 22 min (256 k-points) on 32 vCPUs, summing to 57 min.", "Our DFT code, r²SCAN single point with density of states, with its SCF unconverged, 2 runs (20 atoms, 256 k-points, 726-point k-mesh for the density of states, spin-polarised): 11 to 15 min each on 16 vCPUs (Intel Xeon).", "Together these used 37 vCPU-hours.", "Of these, the runs added for the analysis of the shells (methods run: r²SCAN) used 18 vCPU-hours.", "Of these, the runs added for the analysis of the band edges (methods run: r²SCAN) used 19 vCPU-hours.", "A calculation may also rest on runs that weren't added for it."]}}